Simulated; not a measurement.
{"formula": "K4U3NpO12", "space_group": "Im-3m", "property": "relaxed structure and formation energy", "method": {"name": "r²SCAN+U (U = 1 eV on uranium)", "program": "dft", "known_error": "On oxides and halides of Ce and uranium in our tests, it missed measured formation enthalpies by 0.04 eV per atom on average."}, "notes": ["A learned potential took the relaxation's first steps, and DFT finished it. No distortion of lower symmetry was looked for, except any that an order of spins or orbitals brings, so the crystal may be unstable against one.", "The values with spin–orbit coupling rest on a further run, with no atom moved and the spins started along c. All the others leave it out.", "The hull is built from a list of measured and predicted phases of these elements, in the same method. Most of those were relaxed by a learned potential and then loosely by DFT, which in a few left the potential's cell as it was.", "The energies of the metals with a U, and of O₂, F₂ and Cl₂, each have a shift that is fitted to measured formation enthalpies.", "A label such as O1 counts that element's sites, in the structure's order.", "Our list of phases has no other structure of this formula, so none was compared.", "A partly filled 5f shell has several states in r²SCAN, and a calculation can end in one that is up to 0.1 eV per atom above the lowest, with another gap and another ranking of the magnetic orders.", "The moments on uranium and neptunium are the spins alone, without the orbital moment, which opposes the spin and is usually as large or larger. The real moments on uranium and neptunium, and their order, may be quite different, or they may vanish.", "Uranium and neptunium have no stable isotopes, so this crystal is radioactive.", "The formation energy isn't corrected for spin–orbit coupling.", "With spin–orbit coupling a gap in r²SCAN+U is usually too narrow, so it needn't be nearer the real one than the gap without.", "r²SCAN+U can choose the wrong magnetic order, or give one to a crystal that really has none."], "caution": "Some of these results are doubtful; see the notes after them.", "structure": {"cell": {"a": 8.607}, "sites": [["K", "8c", 0.25, 0.25, 0.25], ["U", "6b", 0, 0.5, 0.5], ["Np", "2a", 0, 0, 0], ["O", "12d", 0.25, 0, 0.5], ["O", "12e", 0.2493, 0, 0]], "relaxed_in": "r²SCAN+U (U = 1 eV on uranium)", "before_relaxation": {"source": "a calculated one from the Alexandria database", "space_group": "Im-3m", "cell": {"a": 8.649}, "sites": [["K", "8c", 0.25, 0.25, 0.25], ["U", "6b", 0, 0.5, 0.5], ["Np", "2a", 0, 0, 0], ["O", "12d", 0.25, 0, 0.5], ["O", "12e", 0.2533, 0, 0]]}}, "values": {"formation_energy_eV_per_atom": -3.149, "energy_above_hull_meV_per_atom": 10, "band_gap_eV": 1.15, "density_g_per_cm3": 6.77, "volume_Å3_per_atom": 15.94, "magnetic_order": "antiferromagnetic", "kind_of_order_is_decided_in_this_method": true, "net_moment_μB_per_formula_unit": 0.0, "band_gap_with_spin_orbit_eV": 1.03, "dimensions_of_bonding": 3, "is_polar": false, "nearest_neighbours_Å": {"Np–O": 2.15, "U–O": 2.15, "K–O": 3.04}, "neighbours": {"K": "12 O at 3.04 Å [KO₁₂ cuboctahedron]", "U": "6 O (4 at 2.15 and 2 at 2.16 Å) [UO₆ octahedron]", "Np": "6 O at 2.15 Å [NpO₆ octahedron]", "O1": "2 U at 2.15 Å (180° apart) and 4 K at 3.04 Å", "O2": "1 Np at 2.15 Å, 1 U at 2.16 Å and 4 K at 3.04 Å"}, "shortest_distances_of_other_pairs_Å": {"K–U": 3.73, "K–Np": 3.73}, "lowest_mixture_of_other_formulas": [{"formula": "KUO3", "space_group": "Pm-3m", "share_of_atoms": 0.75, "formation_energy_eV_per_atom": -3.177, "structure_is_from": "the Materials Project"}, {"formula": "K2NpO4", "space_group": "I4/mmm", "share_of_atoms": 0.175, "formation_energy_eV_per_atom": -2.807, "structure_is_from": "the Materials Project"}, {"formula": "NpO2", "space_group": "Fm-3m", "share_of_atoms": 0.075, "formation_energy_eV_per_atom": -3.787, "structure_is_from": "the Materials Project"}], "energy_above_that_mixture_meV_per_atom": 10}, "notes_on_the_results": {"notes": ["Through its 6 O, U shares corners with 4 U (U–O–U 180°) and 2 Np. Through its 6 O, Np shares corners with 6 U. That count leaves out K.", "The formation energy is relative to bcc K, uranium's fitted energy, α-Np and O₂'s fitted energy.", "A distortion to a lower symmetry strains the crystal by up to 0.2% and shifts atoms by up to 0.07 Å, which is averaged out in the structure that is given. Before that averaging, Np has 6 O (4 at 2.11 and 2 at 2.22 Å); 2/3 of U has 6 O (2 at 2.11, 2 at 2.16 and 2 at 2.19 Å) and 1/3 has 6 O (2 at 2.09 and 4 at 2.18 Å).", "Occupations of the f shells' natural orbitals, out of 1 for each spin, with U = 1 eV on uranium: U, majority 1.00, 0.26, 0.22, 0.21, 0.08 × 2, 0.07 and minority 0.19, 0.16, 0.15, 0.08 × 2, 0.07, 0.00. These 5f orbitals are found without spin–orbit coupling, which would mix them, so the real states are combinations of them.", "The electrons with a U may settle in several states, and this is the lowest that a search found in this cell.", "Whether the band gap is direct is left open, since the calculated cell, of 40 atoms, is nearly 8 copies of a smaller one, whose bands it folds together. r²SCAN puts the filled 5f levels of neptunium too high and the empty ones too low, so the real gap may be much wider than r²SCAN's, as it was by 1.5 to 2 eV in our tests of three dioxides.", "Its band edges weren't searched for again with spin–orbit coupling, so its gap with that may be too wide."]}, "run_times": {"relaxation_and_ground_state": ["The learned potential PET-OMat, first guess at the structure, which DFT may not use (20 atoms): 8 s on 4 vCPUs (AMD EPYC).", "r²SCAN+U single point, 22 runs (20 atoms): from 20 s to 3.3 min (both of those: 3×3×3 k-mesh, spin-polarised) on 4 vCPUs (Intel Xeon), summing to 29 min.", "r²SCAN+U single point, 64 runs (spin-polarised): from 16 s (20 atoms, 5×5×5 k-mesh, light settings) to 3.4 min (40 atoms, 16 k-points, light settings) on 16 vCPUs, summing to 83 min.", "r²SCAN+U search for the lowest filling of the orbitals, 3 runs (spin-polarised, light settings): from 63 s (40 atoms, 4 k-points) to 6.3 min (20 atoms, 2×2×2 k-mesh) on 4 vCPUs (Intel Xeon), summing to 12 min.", "r²SCAN+U relaxation, 8 runs (spin-polarised): from 49 s (20 atoms, 3×3×3 k-mesh, 6 steps) to 11 min (40 atoms, 54 k-points, 8 steps) on 16 vCPUs (Intel Xeon), summing to 37 min.", "r²SCAN+U single point with band energies, 3 runs (40 atoms, spin-polarised): from 58 s (12 k-points, bands at 13 k-points) to 3.3 min (54 k-points, bands at 48 k-points) on 16 vCPUs (Intel Xeon), summing to 7.1 min.", "r²SCAN+U+SOC single point with band energies (40 atoms, 12 k-points, bands at 13 k-points): 18 min on 16 vCPUs (Intel Xeon).", "Together these used 41 vCPU-hours."]}}